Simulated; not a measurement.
{"fragment": "SiCl3F", "formula": "SiCl3F", "face": "NiSi(111)", "about": "Part of a network of reactions for the thermal atomic layer deposition of NiSi on itself. The slab was cut from the crystal at rev-vdW-DF2's lattice (a = 5.156, b = 3.364, c = 5.600 Å), and is 8.2 Å thick, with its lowest 57% of atoms held and Ni and Si outermost. In rev-vdW-DF2 it had the lowest surface energy, by only 1 to 3%, of 39 endings of 9 low-index faces that aren't polar, each in its smallest cell, at chemical potentials midway between those of the film's equilibria with its two neighbouring solids. In rev-vdW-DF2's tests of this slab with Cl, CO and an adatom, a finer k-mesh than the energies' moved an energy of adsorption by up to 0.01 eV (0.8%), a wider cell (where the site was the same) by 0.009 eV (0.7%), and more held layers by 0.03 eV (2.3%), where the percentages are of those energies' mean size.", "method": "Plane-wave PAW DFT. rev-vdW-DF2 made the structures and vibrations, from starts that learned potentials proposed, and r²SCAN+rVV10, optB88-vdW and RPBE are single points on those structures. optB88-vdW is close kin to rev-vdW-DF2, so their agreement shows little, and RPBE has no dispersion, so it binds large fragments too weakly. A star marks what is adsorbed. Each fragment is alone in its cell on a clean face, where a film that grows is crowded and rough. Energies are electronic, with no zero-point energy unless they say so. The slab is Ni42Si48, with its lowest 51 atoms held, in a cell of 1.16 nm² by 27.5 Å, with a dipole correction. Its k-mesh is 2×2 shifted for structures and 3×3 shifted for energies, which are extrapolated from a Gaussian smearing of 0.2 eV. Each energy had a search for lower electronic states. rev-vdW-DF2's also tested for a magnet, and the other methods have spin only where it found one. Free molecules and solids were relaxed in rev-vdW-DF2 too, in cells and meshes of their own, and each method has one cutoff for them and the slab. Atoms count as bonded within 1.22 times the sum of their covalent radii plus 0.1 Å, and hollows of different stacking aren't told apart. Wavenumbers are with the slab held still, so by the reduced mass the stretch of a bond to one of its atoms is too low, by up to about half where that atom is much the lighter.", "search": "The learned potential PET-MAD relaxed 112 starts, which were made by bringing the free molecule down onto the face, so a form that lies behind a barrier isn't among them. It then tried 96 changes to the lowest. Another learned potential relaxed 144 more starts. DFT relaxed 5 of the proposed structures.", "known_errors": ["Against 9 binding energies of H, O and small molecules on Ru, Rh and Ir, derived from measurements, the mean absolute error was 0.33 eV (29% of the mean size) in rev-vdW-DF2, 0.49 (43%) in r²SCAN+rVV10, 0.33 (29%) in optB88-vdW and 0.29 (25%) in RPBE. In rev-vdW-DF2, all of them were too strong. RPBE's error is mostly that of NH₃ and two alkanes, which it binds too weakly or not at all. In rev-vdW-DF2, 7 differences between them of over 0.2 eV (0.61 on average) were 25% off, and 100% had the right sign. So rev-vdW-DF2 missed our pass mark (0.2 eV and 25%, with differences under 50% off and 85% right in sign). Trends between faces are barely tested. No measured case had a halogen, a precursor or a large ligand, or was on Mo or a compound.", "A random 75 early fragments were searched again, about three times as hard and from another seed. In rev-vdW-DF2 that found a state over 0.1 eV lower (3% of a mean formation energy) in 6 of them, by at most 0.8 eV. The larger ones among them had had about 50 to 65 starts on PET-MAD, where later ones have 112."], "adsorption_energy_eV": {"reaction": "SiCl3F(g) → SiCl3F*", "rev-vdW-DF2": -0.39, "r²SCAN+rVV10": -0.42, "optB88-vdW": -0.5, "RPBE": 0.22, "range": "0.72 eV, 188% of their mean size (0.11 eV without RPBE)", "signs": "differ, but only by RPBE's"}, "formation_energy_eV": {"reaction": "HF(g) + SiH4(g) + 3 HCl(g) → SiCl3F* + 4 H2(g)", "rev-vdW-DF2": -4.03, "r²SCAN+rVV10": -4.28, "optB88-vdW": -4.26, "RPBE": -2.99, "range": "1.29 eV, 33% of their mean size (0.25 eV without RPBE)", "signs": "agree"}, "desorption": {"about": "Whole, by detailed balance with an ideal gas, assuming that every collision sticks with no barrier, on 15 sites a nm². It may react sooner. The adsorbate's atoms vibrate harmonically on a rigid slab, with imaginary modes and those under 50 cm⁻¹ raised to that, which understates the entropy of what is loosely bound.", "°C": [200, 300, 400], "rev-vdW-DF2_zero_point_change_on_adsorbing_eV": 0.02, "free_energy_of_adsorption_at_10_Pa_eV": {"rev-vdW-DF2": [0.82, 1.05, 1.29], "r²SCAN+rVV10": [0.79, 1.03, 1.26], "optB88-vdW": [0.71, 0.95, 1.18]}, "log10_rate_constant_per_s": {"rev-vdW-DF2": [12.5, 13.0, 13.4], "r²SCAN+rVV10": [12.3, 12.8, 13.2], "optB88-vdW": [11.4, 12.1, 12.6], "range": [1.1, 0.9, 0.8]}, "unbound_at_this_structure_or_too_weakly_bound_for_a_rate_in": ["RPBE"]}, "in_rev-vdW-DF2": {"bonded": "no bond to the slab", "bonds_to_the_slab_Å": "none, and the nearest contact is 3.61 Å", "own_bonds_Å": {"F1–Si2": 1.59, "Si2–Cl3": 2.03, "Si2–Cl4": 2.02, "Si2–Cl5": 2.03}, "bader_charge_e": -0.04, "bader_charges_e": {"F1": -0.84, "Si2": 2.99, "Cl3": -0.74, "Cl4": -0.73, "Cl5": -0.74}, "work_function_eV": {"clean": 4.92, "with_it": 4.95}, "largest_move_of_a_slab_atom_Å": 0.02, "wavenumbers_cm-1": "11 13 17 32 37 39 153 153 218 261 261 434 590 603 899", "poses_and_their_eV_above_it_on_the_structures_mesh": [["no bond to the slab", 0.0], ["no bond to the slab", 0.05]], "structure_Å": "F1 0.00 0.00 5.39; Si2 -0.31 -0.09 3.84; Cl3 0.33 1.63 2.97; Cl4 -2.30 -0.33 3.58; Cl5 0.71 -1.68 3.09"}, "run_times": ["a search for a fragment's poses with the learned potential PET-MAD (95 atoms): 765 s on 16 vCPUs (AMD EPYC).", "relaxations with a learned potential, and not DFT (95 atoms): 19 s on one shared H100.", "rev-vdW-DF2 relaxation of a slab, 6 runs (90 to 95 atoms): 40 to 335 s each on 16 vCPUs (AMD EPYC).", "rev-vdW-DF2 single point on a slab, with a search for lower electronic states, 3 runs (90 to 95 atoms): 25 to 467 s each on 16 vCPUs (AMD EPYC).", "r²SCAN+rVV10 single point on a slab, with a search for lower electronic states, 2 runs (90 to 95 atoms): 171 to 265 s each on 16 vCPUs (AMD EPYC).", "optB88-vdW single point on a slab, with a search for lower electronic states, 2 runs (90 to 95 atoms): 38 to 87 s each on 16 vCPUs (AMD EPYC).", "RPBE single point on a slab, with a search for lower electronic states, 2 runs (90 to 95 atoms): 40 to 74 s each on 16 vCPUs (AMD EPYC).", "rev-vdW-DF2 force constants of an adsorbate by finite differences in the DFT code (95 atoms): 940 s on 16 vCPUs (AMD EPYC)."]}